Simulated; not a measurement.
{"formula": "Zr2Zn", "space_group": "I4/mmm", "property": "core-level shift in X-ray photoemission", "of": {"line": "Zr 3d", "reference": "zirconium, in space group 194"}, "method": {"name": "r²SCAN without spin–orbit coupling, with a core electron lifted to the Fermi level on one atom in a supercell of 27 atoms, and the valence electrons relaxed (ΔSCF). Our own script subtracts the reference crystal's result", "program": "VASP 6.6.1", "known_error": "In our tests on 43 lines of metals it missed the measured shifts by 0.3 eV on average, and Pd's and Pt's in intermetallics were about 0.6 too high."}, "notes": ["A positive shift is a higher binding energy than the reference's. The initial-state part is from the level's depth in the ground state, and the screening part is positive where the hole is screened less well than in the reference. Satellites, vibrations and surfaces are left out.", "The level's depth is from the crystal's own cell, and the screening part from two runs of the supercell with the same settings, with the hole and without. There the hole's atom is a species of its own, and the others may have softer PAW files.", "The reference was calculated at its measured structure."], "structure": {"cell": {"a": 3.289, "c": 11.32}, "sites": [["Zr", "4e", 0, 0, 0.3439], ["Zn", "2a", 0, 0, 0]], "relaxed_in": "r²SCAN", "starting_structure": "a calculated one from the Materials Project"}, "values": {"binding_energy_from_the_fermi_level_eV": 178.91, "binding_energy_shift_eV": 0.11, "initial_state_part_eV": 0.12, "screening_part_eV": -0.01, "counted_from": "the Fermi level", "reference_counted_from": "the Fermi level"}, "ground_state": {"method": "r²SCAN", "program": "our DFT code", "energy_above_hull_meV_per_atom": 18, "magnetic_order": "none"}, "run_times": {"this_property": ["VASP, r²SCAN ground state with its core levels, 2 runs: 43 s (3 atoms, 3,200 k-points) and 45 s (2 atoms, 5,733 k-points) on 16 vCPUs.", "VASP, r²SCAN ΔSCF core-level binding energy from a ground state and a core-hole run, 2 runs: 5.0 min (27 atoms, 75 k-points) and 9.2 min (36 atoms, 48 k-points) on 16 vCPUs.", "Together these used 4.2 vCPU-hours.", "Its runs, timed or not, include those on its reference."]}}